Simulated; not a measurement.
{"material": "amorphous Zn₇₄Mg₁₅Ge₁₁ oxide", "nominal_atomic_percent": {"Ge": 5.21, "Mg": 7.11, "O": 52.61, "Zn": 35.07}, "how_its_cells_were_made": "The learned potential PET-MAD-S 1.6 cooled 6 melts of about 99 atoms (starting temperature 2400 to 2600 K) at 52 to 56 K/ps, with its pressure corrected to DFT's, to 45% of their starting temperature, and then to 300 K in a few ps. VASP, in r²SCAN+rVV10 without spin, then relaxed each glass's atoms and volume at 0 K. Springs kept the hot anions from pairing. So fast a quench leaves more disorder than a real glass has, and the composition may really crystallise or unmix.", "cell": "Number 6 of 6. One cell's values scatter about the glass's.", "atoms_in_the_cell": {"Ge": 5, "Mg": 7, "O": 52, "Zn": 35}, "structure": {"method": "A learned potential's quench, last relaxed in r²SCAN+rVV10 by our DFT code.", "cubic_cell_side_angstrom": 10.544, "positions_angstrom": {"Ge": [[0.47, 9.55, 6.05], [4.09, 4.53, 7.37], [3.44, 6.05, 3.33], [10.08, 7.83, 2.15], [0.38, 7.07, 8.87]], "Mg": [[0.5, 6.68, 5.25], [5.53, 8.95, 6.17], [5.99, 3.37, 9.82], [4.38, 0.88, 2.39], [8.03, 7.76, 0.1], [10.48, 9.91, 9.21], [8.72, 4.17, 4.98]], "O": [[9.67, 5.7, 8.35], [0.96, 10.27, 7.54], [6.41, 7.87, 4.73], [9.49, 8.69, 6.26], [7.75, 1.11, 1.08], [1.26, 5.95, 9.97], [3.08, 5.62, 1.67], [9.03, 9.18, 1.61], [8.5, 4.16, 3.05], [7.65, 3.35, 8.65], [6.66, 9.1, 9.98], [9.75, 7.43, 3.83], [4.49, 4.52, 9.1], [10.01, 1.75, 2.86], [7.86, 10.33, 4.18], [0.31, 0.3, 4.93], [8.16, 2.34, 5.77], [2.36, 4.23, 7.41], [3.13, 1.13, 8.23], [9.44, 6.54, 1.16], [7.25, 6.13, 9.6], [2.24, 5.85, 4.57], [1.24, 8.3, 1.92], [3.45, 10.26, 0.04], [7.43, 5.21, 6.06], [5.32, 0.36, 6.02], [6.74, 7.09, 1.68], [4.26, 2.51, 1.32], [2.56, 0.21, 2.81], [3.83, 7.76, 3.39], [9.5, 8.17, 9.21], [0.44, 0.56, 0.09], [8.69, 0.27, 8.59], [0.11, 2.64, 8.0], [2.1, 2.98, 10.37], [5.6, 1.52, 9.43], [4.92, 5.14, 3.73], [10.47, 4.74, 5.48], [1.67, 8.48, 5.29], [6.83, 7.99, 7.36], [4.39, 7.37, 10.35], [5.38, 2.02, 3.76], [4.06, 8.7, 7.51], [1.49, 8.48, 9.55], [5.0, 3.2, 6.64], [5.5, 9.85, 2.21], [9.56, 3.51, 0.45], [6.48, 4.23, 1.03], [1.1, 6.89, 7.23], [1.51, 3.45, 2.99], [2.29, 2.23, 5.37], [4.44, 6.06, 6.6]], "Zn": [[2.35, 9.0, 3.56], [1.82, 10.1, 1.01], [5.37, 3.6, 2.55], [2.89, 7.37, 6.73], [2.71, 3.66, 1.53], [4.98, 1.1, 7.71], [1.37, 1.5, 3.65], [8.7, 4.76, 9.79], [7.9, 5.71, 2.18], [8.28, 9.09, 7.85], [10.32, 3.67, 2.27], [6.68, 1.16, 4.91], [6.88, 3.56, 6.92], [5.45, 7.91, 8.76], [2.81, 9.73, 8.64], [7.93, 2.93, 1.53], [7.81, 6.29, 7.7], [2.42, 4.57, 9.43], [3.6, 1.65, 10.12], [1.65, 1.73, 7.19], [8.85, 1.99, 7.78], [4.99, 9.18, 0.45], [7.36, 10.17, 2.31], [9.64, 0.56, 1.42], [5.9, 6.05, 5.21], [9.22, 1.15, 4.5], [4.14, 1.98, 5.23], [1.66, 4.02, 4.89], [0.31, 2.44, 9.98], [0.3, 4.51, 7.36], [8.27, 8.45, 4.73], [5.69, 8.06, 2.95], [5.69, 6.02, 0.32], [7.15, 0.44, 9.86], [2.49, 7.18, 0.36]]}}, "density": {"method": "The volume that VASP's r²SCAN+rVV10 gave after the learned potential's quench.", "known_error": "It was 4% from the measured density (root mean square) in 45 oxide glasses and dense films.", "g_per_cm3": 5.18}, "thermal_conductivity": {"method": "Calculated by the harmonic theory of Allen and Feldman, in r²SCAN+rVV10 without spin, by our plane-wave PAW DFT code. That relaxed the cell's atoms again at its volume, to 0.003 eV/Å, and found its force constants by perturbation theory, at 500 eV and Γ. They were interpolated to 4×4×4 wavevectors, with the long-ranged forces of the Born charges. A mode's diffusivity sums its couplings to the others by the heat flux, and we gave that sum's delta function a Gaussian's standard deviation of 1 meV, which is four spacings of the lower half of the modes. The modes have Bose–Einstein statistics, and the structure is frozen at every temperature. Anharmonicity, the long free paths of sound waves, any electrons' heat and a film's interfaces are left out.", "known_error": "It usually reads low, and it failed its check on films. For about 55 bulk oxide glasses at room temperature, it gave a median 0.8 of the measured value, and 0.65 to 1.1 for eight in ten. About a quarter of those were measured as diffusivities, which we multiplied by our own heat capacities. For 19 oxide and nitride films the median was 0.8 too, but that range was 0.5 to 1.6, and it predicted the changes between one laboratory's films no better than assuming none. In–Zn and In–Ga–Zn oxides read 0.45 to 0.75, and no oxide of Hf or Zr could be checked. Other temperatures are nearly unchecked, and the cold values can be much lower still, as Si₃N₄'s was at 100 K.", "cautions": ["Some of these results are doubtful; see the notes after them."], "at_300_k_w_per_m_k": 0.8, "along_x_y_and_z_at_300_k_w_per_m_k": [0.792, 0.791, 0.818], "by_temperature_w_per_m_k": {"100 K": 0.467, "150 K": 0.604, "200 K": 0.695, "250 K": 0.758, "300 K": 0.8, "400 K": 0.852, "500 K": 0.879, "600 K": 0.896}, "notes_on_the_results": {"cautions": ["In this cell, the Bragg reflections are near or over our limit for a glass, so there may be some crystalline order."]}}, "dielectric_response": {"method": "Perturbation theory in r²SCAN+rVV10 by our DFT code, on a shifted 2×2×2 mesh, with the ions' part from the harmonic modes at Γ. One soft mode can dominate that part in a cell.", "known_error": "These weren't themselves checked against measurements. In 356 oxide cells both constants were a median 2% above those of a method in VASP, whose static constant erred by about 25% against measured oxides. That one was 1.6 to 1.8 times too high for five of nine films with much La or Zr, and only 0.4 to 0.6 of the four highest measured constants, those of Nb₂O₅, SrTa₂O₆, LaLuO₃ and a bismuth borate.", "electronic_dielectric_constant": 3.85, "static_dielectric_constant": 12.1, "mean_born_charges_e": {"Ge": 3.24, "Mg": 2.03, "O": -1.98, "Zn": 2.08}}, "run_times": ["r²SCAN+rVV10 relaxation, perturbation theory with a field and Allen–Feldman sums in our DFT code (99 atoms): 528 s on 16 vCPUs (AMD EPYC)."]}